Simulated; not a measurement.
{"step": "TiCpCl3* → TiCpCl2* + Cl*", "covered_by": "CH3CH(CH2)CH3*, 4 in the cell, or 2.9 a nm²", "abbreviations": {"CH3CH(CH2)CH3": "isobutyl, C4H9", "Cp": "cyclopentadienyl, C5H5"}, "face": "Al₃Ti(110)", "about": "Part of a network of reactions for the thermal atomic layer deposition of Al3Ti on itself. The slab was cut from the crystal at rev-vdW-DF2's lattice (a = 3.833, c = 8.610 Å), and is 8.1 Å thick, with its lowest 57% of atoms held and Al outermost. In rev-vdW-DF2 it had the lowest surface energy of 23 endings of 9 low-index faces that aren't polar, each in its smallest cell, at chemical potentials midway between those of the film's equilibria with its two neighbouring solids. In rev-vdW-DF2's tests of this slab with Cl, CO and an adatom, a finer k-mesh than the energies' moved an energy of adsorption by up to 0.03 eV (1.9%), a wider cell (where the site was the same) by 0.007 eV (0.5%), and more held layers by 0.07 eV (4.5%), where the percentages are of those energies' mean size.", "method": "Plane-wave PAW DFT in our DFT code. rev-vdW-DF2 made the structures and vibrations, from starts that learned potentials proposed, and r²SCAN+rVV10, optB88-vdW and RPBE are single points on those structures. optB88-vdW is close kin to rev-vdW-DF2, so their agreement shows little. RPBE has no dispersion, so it binds large fragments too weakly, to the slab and to each other. A star marks what is adsorbed. Energies are electronic, with no zero-point energy unless they say so. PET-MAD ran with D3 dispersion. The slab is Al66Ti18, with its lowest 48 atoms held, in a cell of 1.40 nm² by 27.5 Å, with a dipole correction. Its k-mesh is 2×2 shifted for structures and 3×3 shifted for energies, which are extrapolated from a Gaussian smearing of 0.2 eV. Each energy had a search for lower electronic states. rev-vdW-DF2's also tested for a magnet, and the other methods have spin only where it found one. In a bond or a structure the slab's atoms are marked (s) and the layer's (l), and z is from the slab's highest atom under the layer alone. Atoms count as bonded within 1.22 times the sum of their covalent radii plus 0.1 Å, and hollows of different stacking aren't told apart. Wavenumbers are with the slab held still, so by the reduced mass the stretch of a bond to one of its atoms is too low, by up to about half where that atom is much the lighter. The layer is held still too, so the stretch of a heavy atom's bond to one of its light atoms can be several times too low. The layer's copies are spectators, and whatever the equation names is added to them. Every structure has that same count, which stay whole on the slab but are arranged anew, and its energy is taken against the layer alone, as its own search arranged it, which needn't be the lowest way. What is added can squeeze the spectators into the rest of a small cell, which can cost more than on a wide face at this coverage. Only a metal atom that is added, bare or in a complex, may bond to spectators, and not if one of its ligands is their like. Any other bond to one counts as another species, and so as another step. Whether such a layer would form, or last at a process's temperature, isn't tested here. Each reactant and product is at its lowest found, in a cell of its own with the whole layer. But TiCpCl3* was sought by landing the free molecule, so a lower form may lie behind a barrier. A path may pass through such a form, and the values still count from the given one.", "the_layer_alone_in_rev-vdW-DF2": {"copies_by_their_bonds": {"C to 1 Al": 4}}, "search": "The learned potential PET-MAD began 18 scans and 40 guesses with the bonds half made, tried tops in 64 further arrangements of the spectators, and refined the lowest. DFT tried 2 of its lowest paths, and a lower one may exist. Moves between sites, of the spectators too, are taken to be faster than the step.", "known_errors": ["Against 15 barriers of small molecules on Ru, Rh, Ir and NiAl, derived from measurements (three are those of functionals that match molecular beams, one of them RPBE), the mean absolute error was 0.41 eV (46% of the mean size) in rev-vdW-DF2, 0.50 (55%) in r²SCAN+rVV10, 0.35 (39%) in optB88-vdW and 0.16 (18%) in RPBE. On average rev-vdW-DF2 put the 7 from the gas 0.56 eV (77%) too low, the 5 splittings on the surface 0.29 eV (31%) too low and the 3 recombinations 0.28 eV (22%) too high. In rev-vdW-DF2, 29 differences between them of over 0.2 eV (0.87 on average) were 58% off, and 86% had the right sign. So rev-vdW-DF2 missed our pass mark (0.2 eV and 25%, with differences under 50% off and 85% right in sign). RPBE met it. Trends between faces are barely tested. No measured case had a halogen, a precursor or a large ligand, or was on Mo or a silicide.", "In all 26 whole reactions that were checked against tabulated enthalpies (of metal halides, carbonyls and RuO₄), all four methods put the way from the gaseous precursor to the film too far uphill, by a mean 1.6 to 1.9 eV a molecule (47% to 57% of the mean size). Their spread doesn't show this error, and how it's shared among the steps is unknown.", "That check is of clean faces. Among spectators only two values were checked, water's binding among O on Ru and CO's barrier to burning among O on Rh (with 0.44 of a layer, against the measured 0.5), and the mean absolute error was 0.18 eV (20% of the mean size) in rev-vdW-DF2, 0.33 (37%) in r²SCAN+rVV10, 0.18 (21%) in optB88-vdW and 0.27 (30%) in RPBE. These are too few for a pass.", "A lower arrangement may exist. A fragment that is no step's reactant has seldom had such a start.", "Of 161 random states and tops on covered faces, a search twice as long from another seed found one lower by over 0.1 eV for 29 (18%), by 1.12 eV at most, and only a higher one for 25. It found one for 1 of the 2 that had none.", "In 14 random cases with no spin in the narrower cells, VASP's r²SCAN+rVV10 gave the saddles' heights over their two ends within 0.008 eV of this program's on average (1.0% of their mean size), and 0.04 eV at worst."], "outcome": "The top is a saddle that was converged on DFT's forces, with a negative curvature along its mode. DFT relaxations from its two sides gave the structures before and after it. Those could stop at 0.05 eV/Å, so either may be a shelf and no true minimum.", "top_above_the_reactants_eV": {"covered": {"rev-vdW-DF2": 0.46, "r²SCAN+rVV10": 0.23, "optB88-vdW": 0.49, "RPBE": 1.23, "range": "1.00 eV, 166% of their mean size (0.26 eV without RPBE)"}, "clean": {"r²SCAN+rVV10": 0.4, "RPBE": 0.58}}, "top_above_the_free_molecule_eV": {"covered": {"rev-vdW-DF2": -0.42, "r²SCAN+rVV10": -0.75, "optB88-vdW": -0.67, "RPBE": 1.99, "range": "2.74 eV, 286% of their mean size (0.33 eV without RPBE)", "signs": "differ, but only by RPBE's"}, "clean": {"r²SCAN+rVV10": -0.72, "optB88-vdW": -0.78, "RPBE": 0.47}}, "rise_of_the_top_from_the_clean_face_eV": {"r²SCAN+rVV10": -0.03, "optB88-vdW": 0.11, "RPBE": 1.51, "signs": "too near zero to tell"}, "rates": {"about": "By transition-state theory, at kT/h over the highest in free energy of the top and the two sides, with no tunnelling, diffusion or count of equivalent paths. Where two fragments meet, a constant is per site, and is to be multiplied by both coverages. The adsorbate's atoms vibrate harmonically on a rigid slab, with imaginary modes and those under 50 cm⁻¹ raised to that, which understates the entropy of what is loosely bound. They leave out the layer's own vibrations and the entropy of its arrangements. The products apart have no energy here, so no rise to them is counted.", "°C": [200, 300, 400], "forward": {"rev-vdW-DF2_zero_point_change_to_the_top_eV": 0.02, "rev-vdW-DF2_prefactor_over_the_top_at_300_°C_per_s": "1.9e+11", "log10_rate_constant_per_s": {"rev-vdW-DF2": [6.3, 7.1, 7.7], "r²SCAN+rVV10": [8.7, 9.1, 9.4], "optB88-vdW": [5.9, 6.8, 7.5], "RPBE": [-1.9, 0.4, 2.0], "range": [10.6, 8.7, 7.4], "range_without_RPBE": [2.8, 2.3, 1.9]}}, "from_the_gas": {"about": "Of an ideal gas that is trapped at every collision, and then either leaves or takes this step, on 15 sites a nm². It assumes a free way to where the path begins, which may be a ready hole in the layer, so the real chance may be orders of magnitude lower.", "collisions_per_site_and_s_at_10_Pa": [5500.0, 5000.0, 4600.0], "log10_chance_per_collision_if_the_way_in_is_free": {"rev-vdW-DF2": [-2.0, -2.6, -3.0], "r²SCAN+rVV10": [0.0, -0.2, -0.6], "optB88-vdW": [-0.1, -0.6, -1.1], "RPBE": [-27.6, -23.7, -21.0], "range": [27.6, 23.5, 20.4], "range_without_RPBE": [2.0, 2.4, 2.4]}}}, "in_rev-vdW-DF2": {"apart": {"TiCpCl3*": "Cl to 1 Al (×3)"}, "along_the_path": {"before": {"eV_against_the_top_on_the_structures_mesh": -0.35, "parting_Ti1–Cl13_Å": 2.38, "bonded": "Cl to 1 Al (×2)"}, "top": {"eV_against_the_top_on_the_structures_mesh": 0.0, "parting_Ti1–Cl13_Å": 3.18, "bonded": "Ti to 1 Al; Cl to 1 Al (×2); Cl to 2 Al"}, "after": {"eV_against_the_top_on_the_structures_mesh": -0.34, "parting_Ti1–Cl13_Å": 4.22, "bonded": "Ti to 4 Al and 1 Ti; Cl to 1 Al (×2); Cl to 2 Al and 1 Ti"}}, "at_the_top": {"bonds_to_the_slab_Å": {"Ti1–Al(s)": [3.26], "Cl12–Al(s)": [2.35], "Cl13–Al(s)": [2.35, 2.54], "Cl14–Al(s)": [2.33]}, "own_bonds_Å": {"Ti1–C2": 2.34, "Ti1–C4": 2.39, "C2–C4": 1.42, "Ti1–C6": 2.43, "C4–C6": 1.42, "Ti1–C8": 2.38, "C6–C8": 1.41, "Ti1–C10": 2.34, "C2–C10": 1.42, "C8–C10": 1.42, "Ti1–Cl12": 2.47, "Ti1–Cl14": 2.45}, "bader_charge_e": "not given, as its basins were doubtful", "work_function_eV": {"the_layer_alone": 4.42, "with_it": 4.16}, "moment_of_the_cell_μB": 1.1, "wavenumbers_cm-1": "69i 53 58 76 90 107 123 129 135 150 204 225 231 236 251 290 306 344 585 591 786 797 814 827 830 884 909 1013 1016 1059 1065 1130 1252 1364 1367 1427 1430 3134 3141 3152 3163 3175", "to_the_nearest_spectators_Å": ["H7–H(l) 2.26", "Cl14–H(l) 2.72", "Cl12–H(l) 2.80"], "structure_Å": "Ti1 0.00 0.00 2.15; C2 1.75 -0.20 3.69; H3 2.77 -0.03 3.36; C4 1.09 -1.46 3.70; H5 1.49 -2.41 3.38; C6 -0.21 -1.24 4.22; H7 -0.98 -2.00 4.34; C8 -0.37 0.13 4.50; H9 -1.26 0.61 4.88; C10 0.85 0.78 4.18; H11 1.06 1.84 4.27; Cl12 -1.19 2.17 2.14; Cl13 2.34 2.09 1.64; Cl14 -2.08 -1.28 1.96; Al(s) 1.09 -1.95 -0.23; Al(s) -1.56 2.26 -0.18; Al(s) 1.13 2.25 -0.36; Al(s) 3.85 2.24 -0.40; Al(s) -1.61 -1.95 -0.22; H(l) -0.17 -4.07 3.91; H(l) -4.58 -2.34 2.01; H(l) -3.73 1.00 2.09"}}, "notes": ["The two faces' tops are bound in unlike ways, so their difference includes a change of path.", "In RPBE the reactant lies above the free molecule at this structure, so barriers and rates from that state mean little there."], "doubts": ["The barrier to getting through the layer from the gas has no estimate here, and may be what limits this step.", "Some of these results are doubtful; see the notes after them."], "notes_on_the_results": {"doubts": ["TiCpCl3* had the program's warning on its electronic state: unconfirmed state.", "TiCpCl3* on the clean face has a moment in r²SCAN+rVV10 that differs from rev-vdW-DF2's by over 2 μB, so that energy may include the slab's own magnetism.", "The clean face's top has a moment in r²SCAN+rVV10 that differs from rev-vdW-DF2's by over 2 μB, so that energy may include the slab's own magnetism."]}, "run_times": ["a search for a fragment's layers with the learned potential PET-MAD (214 atoms): 10,254 s on 16 vCPUs (AMD EPYC).", "anneals by molecular dynamics, and relaxations with a learned potential, and not DFT (136 atoms): 94 s on one shared H100.", "relaxations with a learned potential, and not DFT (136 atoms): 2 s on one shared H100.", "rev-vdW-DF2 relaxation of a slab in our DFT code, 5 runs (136 atoms): 94 to 260 s each on 16 vCPUs (AMD EPYC).", "rev-vdW-DF2 single point on a slab in our DFT code, with a search for lower electronic states, 2 runs (136 atoms): 35 to 221 s each on 16 vCPUs (AMD EPYC, Intel Xeon).", "a search for a fragment's poses with the learned potential PET-MAD (98 atoms): 446 s on 16 vCPUs (AMD EPYC).", "a search for a step's saddles with the learned potential PET-MAD, 2 runs (98 to 150 atoms): 2,100 to 3,173 s each on 16 vCPUs (AMD EPYC, Intel Xeon).", "a search for a fragment's poses among spectators with the learned potential PET-MAD (150 atoms): 777 s on 16 vCPUs (AMD EPYC).", "rev-vdW-DF2 search for a saddle and its ends in our DFT code, with the learned potential PET-MAD choosing the steps (150 atoms): 1,110 s on 16 vCPUs (AMD EPYC).", "r²SCAN+rVV10 single point on a slab in our DFT code, with a search for lower electronic states (136 atoms): 108 s on 16 vCPUs (AMD EPYC).", "optB88-vdW single point on a slab in our DFT code, with a search for lower electronic states (136 atoms): 45 s on 16 vCPUs (AMD EPYC).", "RPBE single point on a slab in our DFT code, with a search for lower electronic states (136 atoms): 49 s on 16 vCPUs (AMD EPYC).", "rev-vdW-DF2 single point on a slab in our DFT code, with a search for lower electronic states (150 atoms): 193 s on 32 vCPUs (Intel Xeon).", "r²SCAN+rVV10 single point on a slab in our DFT code, with a search for lower electronic states (150 atoms): 1,290 s on 32 vCPUs (Intel Xeon).", "optB88-vdW single point on a slab in our DFT code, with a search for lower electronic states (150 atoms): 114 s on 32 vCPUs (AMD EPYC).", "RPBE single point on a slab in our DFT code, with a search for lower electronic states (150 atoms): 112 s on 32 vCPUs (AMD EPYC).", "rev-vdW-DF2 force constants of an adsorbate by finite differences in our DFT code, 3 runs (150 atoms): 729 to 1,757 s each on 16 vCPUs (AMD EPYC, Intel Xeon)."]}